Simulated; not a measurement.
{"title": "Selective deposition: MoCl₅ [molybdenum pentachloride] on a layer of the inhibitor CF₃COOH [trifluoroacetic acid] on amorphous SiO₂ with 4.1 OH per nm²", "layer": {"each_molecule_binds_by": "CF₃COOH + OH* → C₂O₂F₃* + H₂O", "molecules_in_the_full_cell": 5, "molecules_per_nm2": 3.4, "note": "The layer is taken as given here, whether or not it would form and last at a process's temperature."}, "notation": "A star marks what is bound to the surface, and an inhibitor's group is written as its formula in square brackets.", "series": [{"series": "Selective deposition: MoCl₅ [molybdenum pentachloride] on a layer of CF₃COOH [trifluoroacetic acid] on each surface", "what_changes": "the surface"}, {"series": "Selective deposition: each precursor on a layer of CF₃COOH [trifluoroacetic acid] on amorphous SiO₂ with 4.1 OH per nm²", "what_changes": "the precursor"}, {"series": "Selective deposition: MoCl₅ [molybdenum pentachloride] on a layer of each inhibitor on amorphous SiO₂ with 4.1 OH per nm²", "what_changes": "the inhibitor"}], "method": {"slab": "The slab was cut from a glass that the learned potential PET-MAD-S 1.6 quenched from the melt, and that r²SCAN+rVV10 relaxed to zero stress. Its lower part is held, and the cut bonds there are capped with H or OH. That potential chose which silanols to condense, and annealed the top, and r²SCAN+rVV10 then chose among several forms. Learned potentials proposed the layer's packing. For this record DFT relaxed all but the 34 held atoms of the slab's 126 (Si₂₉C₁₀H₇O₆₅F₁₅), in a periodic cell of 12.05 by 12.04 Å at 91° (1.45 nm²) that is 27.5 Å high. Those atoms and that height are the full layer's.", "dft": "Plane-wave PAW DFT, with a cutoff of 570 eV (around which the plane waves fade out), the Γ point alone, Gaussian smearing of 0.01 eV and a dipole correction. Each gas is one molecule in a box, at the same cutoff. Structures were converged on r²SCAN+rVV10's own forces, to 0.05 eV/Å, or at worst 0.1, unless a doubt says otherwise, by our optimiser, in which a learned potential only chooses the next point. Each energy is then a single point with a search for lower electronic states, magnetic ones included. The values in HSE06-D3(BJ), optB88-vdW and rev-vdW-DF2 are such single points on r²SCAN+rVV10's structures, and not those methods' own minima or saddles.", "search": "The structures were proposed by the potential PET-MAD (PET-MAD-S 1.6, learned from r²SCAN without spin), with D3(BJ) added. For binding, the whole precursor was dropped on the layer from up to 32 starts, and the lowest were briefly annealed with the layer. A reaction's own start counts as bound too, unless the potential's way in to it has a hump that would hinder it. A lower start behind such a hump is noted, or listed as a reaction if it binds by over 1.8 eV. Each search's energies count from the lowest, in DFT, of a few forms of the layer alone, among them any lower one that it had itself made. These reactions were searched, unless a note says otherwise: the sort that is fastest on the clean face and up to two others, at the roomiest places that the layer leaves, and the likeliest of a few sorts of attack on the inhibitor. For each, the precursor was lowered into the layer from up to 32 starts, held with its bonds half made, and annealed. The lowest structures were climbed to saddles, or scanned along those bonds. Where the top was low, the precursor was also drawn back out by stages, to look for a higher point on its way in. DFT then converged the best path's top and its products, but didn't follow the path between them. A saddle has a negative curvature in DFT along the reacting bonds, and may have soft unstable motions besides. Where none was reached, the top is a structure that springs held, without the springs' energy, which can lie above or below the true saddle. Where the way in has a top too, the values are for the one whose free energy at 500 K is estimated to be higher, and each rate takes whichever is higher by its own method and temperature. A second learned potential also annealed some of the best structures, and its structure is used where DFT found that clearly lower. A lower pose or path, or another reaction altogether, may exist.", "states": "All of these are r²SCAN+rVV10's, unless a key names another method. An atom's number is its place in the cell, and a bonded neighbour is any atom within about 1.3 times the sum of the covalent radii, which at a saddle can be a mere contact. Energies count from the surface before the step, with any arriving gas far away. Atoms' moments are Hirshfeld's. A slab's gap and edges are those of the whole thin slab at its k-points, surface states and underside included, so they aren't the material's own. The dipole is the whole cell's, and is positive where its positive end is on top. The room above a site is the mean distance to the inhibitors' nearest heavy atom from points 1.5, 3 and 4.5 Å above it, each counted up to 6 Å. Positions are those of the precursor and the atoms that hold it, with the vacuum along +z.", "rates": "Rates are by transition-state theory, from each named method's energies on r²SCAN+rVV10's structures, with a value for each temperature. The spread is the range of the methods' logarithms. rev-vdW-DF2 and optB88-vdW are close kin, so their agreement shows little. Gases are ideal, with their translation, rigid rotation, symmetry number and spin. Calculated vibrations are r²SCAN+rVV10's harmonic ones, of the whole molecule and of the surface's light atoms that it engages. A small imaginary one counts as real, and any under 50 cm⁻¹ is raised to that. Vibrations from the clean face are r²SCAN+rVV10's harmonic ones for the same sort of state without the inhibitor, so they leave out any entropy that crowding takes. Estimated vibrations come from a rule of ours, which turns a gas's rigid motions into soft vibrations and is fitted to calculated ones, so their prefactors are only typical ones. On 919 calculated states, most of them outside that fit, it misses the free energy's thermal part by 12% on average (about 13-fold in a rate at 280 °C), and by far more with bulky ligands, so it's shifted to match a like calculated state where there is one. Every site is taken to cover 0.2 nm², to match the calculated one, to ignore its neighbours and to trap each molecule that strikes it while it's empty. Desorption follows from that by detailed balance. “At once” marks a constant over kT/h, about 10¹³ s⁻¹, where this theory fails and no spread is given. A reaction's rate is how fast an unreacted site is converted for good, if that were its only reaction. A product can fall back until its by-product leaves, or until a further step uses it up, which is assumed to take a second. Only the time that a site spends unreacted is counted, so a rate can exceed that step's. The rate includes the wait for a molecule, so it can't exceed the collisions, and methods that all reach that limit may still differ on the barrier. Tunnelling, other conformers and a weakly bound molecule's free gliding are left out, so the spread isn't the whole error. These are single steps on an ideal face, and not rates of growth."}, "known_errors": ["This method's transition states missed our check against measurements: r²SCAN+rVV10 put 18 of 19, mostly of small molecules on silicon and metals, lower against the gas than experiments do, and was off by 0.38 eV on average (76% of their mean size, or 3.7 decades in a rate at 250 °C), and rev-vdW-DF2 by 0.30 eV (59%). A second check judged r²SCAN+rVV10's mean errors by pass marks that we fixed beforehand. Its measurements are mostly of small molecules, and its desorptions mostly of weakly bound ones, near 200 K. The 55 free-energy barriers to desorption from metals were 22% off, mostly too high, which passes, but is no better than guessing one value for all (rev-vdW-DF2 was 30% off, mostly too low, and misses). Without Au and Ag r²SCAN+rVV10's error is 32%, which would miss. The 31 on bare oxides and graphite were 18% off, which passes (rev-vdW-DF2 was 29% off, and misses). The 20 prefactors of desorption were 1.5 decades off, mostly too high, which only just passes, but is no better than guessing one value for all. The 16 free-energy barriers to a first reaction on metals were 26% off, mostly too low, which misses (rev-vdW-DF2 was 26% off, mostly too low, and misses). The 14 free-energy barriers to a layer's decomposition on metals were 51% off, mostly too high, which misses, and is no better than guessing one value for all (rev-vdW-DF2 was 50% off, and misses). The worst was four times too high, in a perfect layer that left its fragments no free site, and 3 more layers gave no value. The 10 chances that a precursor reacts at a collision were 4.2 decades off, too high in 8, which misses, and is no better than guessing one value for all (rev-vdW-DF2 was 4.0 decades off, too high in 8, and misses). About half of those references are our estimates from the dose that saturates a face, whereas the calculation is for its best site. The 12 chances that H₂ or CH₄ reacts at a collision with a metal were 1.6 decades off, too high in 12, which passes (rev-vdW-DF2 was 1.0 decades off, too high in 10, and passes). The 43 full layers' densities were 27% off, which misses. On metals the outcome was right for 42 of 43 molecules that react on heating, and 18 of 27 that leave whole, which misses. Another 5 of its slowest cases hadn't ended. No rate was checked for a precursor of Mo, Ru or Hf, on a native oxide, or for any precursor on a layer.", "The layer is one packing in a small periodic cell, on an ideal slab, and a missing molecule repeats in every cell. A real layer has a range of gaps, and boundaries and dirt, and can spread aside to make room. A co-reactant can also change it, as by hydrolysing a silane's remaining ligands. So these numbers don't say whether a real film grows. No barrier in a layer has been checked against a measurement.", "Forty cases on layers were searched again, from another seed and with twice the effort. In r²SCAN+rVV10, 76 bound states moved by 0.06 eV on average (5% of the binding), and three were lower by 0.2 to 0.9 eV. 126 reactions' tops moved by 0.15 eV (13% of their mean distance from the gas's level): 12 were lower by 0.2 to 1.3 eV, and 14 higher by 0.2 to 1.0. So the fastest rate at 250 °C moved over a hundredfold on 17 of 75 faces. Both searches share their potentials and their rules for sites, and can miss the same path.", "Outside the rates, energies are electronic ones, extrapolated to no smearing, with no zero-point, thermal or entropy terms and no spin–orbit coupling. They hold for this slab and coverage, and the slab's size wasn't varied for this case.", "These are calculated steps on ideal slabs, and no forecast of whether or where a film grows, even where the methods agree. A rule that we built on such steps called 22 of 50 published cases of selective deposition rightly (44%), where always saying “no selectivity” gets 25.", "The SiO₂ slab isn't in its lowest form. The values here count from the slab as it was prepared, unless they say otherwise."], "doubts": ["This is one patch of 1.5 nm² of one glass, whose sites differ from each other and from other patches'. It has strained small rings, and hollows about 5 Å deep."], "on_the_full_layer": {"the_layer_alone": {"room_above_the_roomiest_site_Å": 3.1, "gap_eV": {"r²SCAN+rVV10": 4.98, "HSE06-D3(BJ)": 6.46}, "band_edges_from_the_vacuum_eV": {"r²SCAN+rVV10": {"highest_filled": -8.24, "lowest_empty": -3.26}, "HSE06-D3(BJ)": {"highest_filled": -9.22, "lowest_empty": -2.76}}, "dipole_e_Å": -0.94}, "binding": {"value": {"quantity": "adsorption energy of the whole precursor, which is negative where it binds", "eV": {"r²SCAN+rVV10": -0.68, "HSE06-D3(BJ)": -0.56, "optB88-vdW": -0.75, "rev-vdW-DF2": -0.48}, "agreement": "The slab's 4 methods with dispersion agree on the sign, and span 0.27 eV, or 40% of r²SCAN+rVV10's value."}, "held_by": "bonding of its Mo to an inhibitor's O", "shortest_distances_Å": {"its Mo to an inhibitor's O": 2.31}, "height_of_its_Mo_above_the_undisturbed_layer's_highest_heavy_atom_Å": -0.4, "bader_charge_of_the_bound_molecule_e": 0.0}, "reactions": [{"sort": "exchange of its Cl with the face's O–H", "equation": "O–H* + MoCl₅ → O–MoCl₄* + HCl", "outcome": "DFT converged a saddle, which in the learned potential leads from the whole precursor to the products.", "doubts": ["Its way in between the inhibitors wasn't followed all the way from the gas, and may have a higher point."], "values": [{"quantity": "energy of the saddle, from the layer and the gas apart", "eV": {"r²SCAN+rVV10": 1.74, "HSE06-D3(BJ)": 2.07, "optB88-vdW": 1.65, "rev-vdW-DF2": 1.99}, "agreement": "The slab's 4 methods with dispersion agree on the sign, and span 0.42 eV, or 24% of r²SCAN+rVV10's value."}, {"quantity": "barrier, from the bound precursor to the saddle", "eV": {"r²SCAN+rVV10": 2.42, "HSE06-D3(BJ)": 2.63, "optB88-vdW": 2.39, "rev-vdW-DF2": 2.47}, "agreement": "The slab's 4 methods with dispersion span 0.24 eV, or 10% of r²SCAN+rVV10's value."}, {"quantity": "that top less the same reaction's on the clean face, each from its own reactants apart, in its own cell and at its own best site, which needn't be the same one", "eV": {"r²SCAN+rVV10": 2.15, "HSE06-D3(BJ)": 2.57, "optB88-vdW": 2.27, "rev-vdW-DF2": 2.3}, "agreement": "The slab's 4 methods with dispersion agree on the sign, and span 0.42 eV, or 20% of r²SCAN+rVV10's value."}, {"quantity": "reaction energy with its last product in the gas, from the layer and the gas apart", "eV": {"r²SCAN+rVV10": 0.61, "HSE06-D3(BJ)": 0.85, "optB88-vdW": 0.57, "rev-vdW-DF2": 0.86}, "agreement": "The slab's 4 methods with dispersion agree on the sign, and span 0.29 eV, or 48% of r²SCAN+rVV10's value."}], "states": [{"state": "the reaction's top", "energy_eV": 1.74, "lengths_Å": {"H91–Cl128": 1.42, "Mo127–O90": 2.11, "O90–H91": 1.38, "Mo127–Cl128": 2.63}, "height_of_its_Mo_above_the_undisturbed_layer's_highest_heavy_atom_Å": -1.3, "bonded_neighbours_Å": {"O90": "Si72 1.64, Mo127 2.11", "H91": "Cl128 1.42", "Mo127": "O90 2.11, Cl130 2.21, Cl129 2.24, Cl131 2.30, Cl132 2.30, Cl128 2.63", "Cl128": "H91 1.42, Mo127 2.63"}, "bader_charges_e": {"O90": -1.42, "H91": 0.49, "Mo127": 2.16, "Cl128": -0.43}, "moments_muB": {"cell": 1.0, "Mo127": 0.8}, "gap_eV": {"r²SCAN+rVV10": 0.59, "HSE06-D3(BJ)": 1.77}, "dipole_e_Å": -0.91}, {"state": "the surface without what leaves", "energy_eV": 0.61, "lengths_Å": {"Mo127–O90": 2.02}, "height_of_its_Mo_above_the_undisturbed_layer's_highest_heavy_atom_Å": -1.5, "bonded_neighbours_Å": {"O90": "Si72 1.60, Mo127 2.02", "Mo127": "O90 2.02, O99 2.25, Cl131 2.24, Cl130 2.27, Cl129 2.28, Cl132 2.29"}, "bader_charges_e": {"O90": -1.42, "Mo127": 2.25}, "moments_muB": {"cell": 1.0, "Mo127": 0.81}, "gap_eV": {"r²SCAN+rVV10": 0.56, "HSE06-D3(BJ)": 1.78}, "dipole_e_Å": -1.16}], "notes_on_the_results": {"doubts": ["In DFT its products didn't keep the equation's bonds while they lay together on the surface, so only their energy apart is given."]}}, {"sort": "an attack at the O that anchors the inhibitor, with a ligand going to the face's Si", "equation": "[C₂F₃O₂]* + MoCl₅ → Cl* + [C₂F₃O₂]MoCl₄"}], "not_searched": ["The clean face's reaction MoCl₅ → MoCl₄* + Cl* wasn't searched here."], "rates": {"celsius": [250, 400, 550], "gas_pressure_Pa": 10, "log10_collisions_with_a_site_per_second": [4.1, 4.1, 4.0], "the_whole_molecule": {"vibrations": "estimated", "entropy_of_adsorption_J_per_mol_K_at_400_C_and_1_bar": -186, "desorption": {"log10_prefactor_per_second_at_400_C": 17.6, "arrhenius_activation_energy_eV_at_400_C": {"r²SCAN+rVV10": 0.62, "optB88-vdW": 0.69}, "log10_rate_constant_per_second": {"r²SCAN+rVV10": [11.5, 12.9, "at once"], "rev-vdW-DF2": ["at once", "at once", "at once"], "optB88-vdW": [10.9, 12.4, "at once"], "HSE06-D3(BJ)": [12.7, "at once", "at once"]}}, "log10_share_of_sites_taken_if_it_did_not_react": {"r²SCAN+rVV10": [-7.4, -8.8, -9.7], "rev-vdW-DF2": [-9.4, -10.3, -10.9], "optB88-vdW": [-6.8, -8.3, -9.3], "HSE06-D3(BJ)": [-8.6, -9.7, -10.4], "spread": [2.6, 2.0, 1.6]}}, "reactions": [{"equation": "O–H* + MoCl₅ → O–MoCl₄* + HCl", "vibrations": "from the clean face and estimated", "over_its_transition_state_from_the_bound_molecule": {"log10_prefactor_per_second_at_400_C": 13.2, "log10_rate_constant_per_second": {"r²SCAN+rVV10": [-10.2, -5.0, -1.6], "rev-vdW-DF2": [-10.6, -5.3, -1.9], "optB88-vdW": [-9.9, -4.7, -1.5], "HSE06-D3(BJ)": [-12.1, -6.5, -2.9], "spread": [2.2, 1.8, 1.4]}}, "log10_rate_per_site_per_second_if_it_were_the_only_reaction": {"r²SCAN+rVV10": [-17.6, -13.8, -11.3], "rev-vdW-DF2": [-19.9, -15.6, -12.9], "optB88-vdW": [-16.7, -13.1, -10.8], "HSE06-D3(BJ)": [-20.7, -16.2, -13.3], "spread": [4.0, 3.1, 2.5]}}, {"equation": "[C₂F₃O₂]* + MoCl₅ → Cl* + [C₂F₃O₂]MoCl₄, where the inhibitor's group is in square brackets", "vibrations": "estimated", "over_its_transition_state_from_the_bound_molecule": {"log10_prefactor_per_second_at_400_C": 13.2, "arrhenius_activation_energy_eV_at_400_C": {"r²SCAN+rVV10": 1.92, "rev-vdW-DF2": 1.82, "optB88-vdW": 1.71, "HSE06-D3(BJ)": 1.97}, "log10_rate_constant_per_second": {"r²SCAN+rVV10": [-5.3, -1.2, 1.5], "rev-vdW-DF2": [-4.3, -0.4, 2.1], "optB88-vdW": [-3.2, 0.4, 2.7], "HSE06-D3(BJ)": [-5.8, -1.5, 1.2], "spread": [2.6, 1.9, 1.5]}}, "log10_reverse_rate_constant_per_second": {"r²SCAN+rVV10": [1.2, 3.9, 5.6], "rev-vdW-DF2": [1.5, 4.1, 5.7], "optB88-vdW": [1.6, 4.2, 5.9], "HSE06-D3(BJ)": [0.1, 3.0, 4.8], "spread": [1.5, 1.2, 1.1]}, "desorption_of_its_by_product": "at once", "log10_chance_that_a_colliding_molecule_reacts_before_it_leaves": {"r²SCAN+rVV10": [-16.8, -14.1, -12.3], "rev-vdW-DF2": [-17.8, -14.8, -12.9], "optB88-vdW": [-14.2, -12.0, -10.6], "HSE06-D3(BJ)": [-18.5, -15.3, -13.3], "spread": [4.3, 3.3, 2.7]}, "log10_rate_per_site_per_second_if_it_were_the_only_reaction": {"r²SCAN+rVV10": [-12.7, -10.0, -8.2], "rev-vdW-DF2": [-13.7, -10.8, -8.9], "optB88-vdW": [-10.0, -7.9, -6.6], "HSE06-D3(BJ)": [-14.3, -11.3, -9.3], "spread": [4.3, 3.4, 2.7]}}]}}, "on_the_layer_with_one_molecule_missing": {"the_layer_alone": {"room_above_the_roomiest_site_Å": 3.7, "gap_eV": {"r²SCAN+rVV10": 5.1, "HSE06-D3(BJ)": 6.58}, "band_edges_from_the_vacuum_eV": {"r²SCAN+rVV10": {"highest_filled": -8.22, "lowest_empty": -3.12}, "HSE06-D3(BJ)": {"highest_filled": -9.19, "lowest_empty": -2.61}}, "dipole_e_Å": -0.68}, "binding": {"value": {"quantity": "adsorption energy of the whole precursor, which is negative where it binds", "eV": {"r²SCAN+rVV10": -0.73, "HSE06-D3(BJ)": -0.78, "optB88-vdW": -0.89, "rev-vdW-DF2": -0.58}, "agreement": "The slab's 4 methods with dispersion agree on the sign, and span 0.31 eV, or 42% of r²SCAN+rVV10's value."}, "held_by": "no bond or hydrogen bond, going by distances", "shortest_distances_Å": {"its Cl to an inhibitor's C": 3.22}, "height_of_its_Mo_above_the_undisturbed_layer's_highest_heavy_atom_Å": -1.2, "bader_charge_of_the_bound_molecule_e": 0.03}, "reactions": [{"sort": "exchange of its Cl with the face's O–H", "equation": "O–H* + MoCl₅ → O–MoCl₄* + HCl"}, {"sort": "an attack at the O that anchors the inhibitor, with a ligand going to the face's Si", "equation": "[C₂F₃O₂]* + MoCl₅ → Cl* + [C₂F₃O₂]MoCl₄"}], "not_searched": ["The clean face's reaction MoCl₅ → MoCl₄* + Cl* wasn't searched here."], "rates": {"celsius": [250, 400, 550], "gas_pressure_Pa": 10, "log10_collisions_with_a_site_per_second": [4.1, 4.1, 4.0], "the_whole_molecule": {"vibrations": "estimated", "entropy_of_adsorption_J_per_mol_K_at_400_C_and_1_bar": -166, "desorption": {"log10_prefactor_per_second_at_400_C": 16.5, "arrhenius_activation_energy_eV_at_400_C": {"r²SCAN+rVV10": 0.59, "optB88-vdW": 0.74, "HSE06-D3(BJ)": 0.63}, "log10_rate_constant_per_second": {"r²SCAN+rVV10": [10.9, 12.2, 12.9], "rev-vdW-DF2": [12.3, "at once", "at once"], "optB88-vdW": [9.4, 11.0, 12.0], "HSE06-D3(BJ)": [10.4, 11.8, 12.7], "spread": [2.9, null, null]}}, "log10_share_of_sites_taken_if_it_did_not_react": {"r²SCAN+rVV10": [-6.7, -8.1, -8.9], "rev-vdW-DF2": [-8.1, -9.2, -9.8], "optB88-vdW": [-5.2, -6.9, -7.9], "HSE06-D3(BJ)": [-6.3, -7.7, -8.6], "spread": [2.9, 2.3, 1.9]}}, "reactions": [{"equation": "O–H* + MoCl₅ → O–MoCl₄* + HCl"}, {"equation": "[C₂F₃O₂]* + MoCl₅ → Cl* + [C₂F₃O₂]MoCl₄, where the inhibitor's group is in square brackets", "vibrations": "estimated", "over_its_transition_state_from_the_bound_molecule": {"log10_prefactor_per_second_at_400_C": 11.8, "log10_rate_constant_per_second": {"r²SCAN+rVV10": [-6.7, -2.5, 0.1], "rev-vdW-DF2": [-5.5, -1.6, 0.8], "optB88-vdW": [-5.4, -1.5, 0.9], "HSE06-D3(BJ)": [-8.1, -3.7, -0.9], "spread": [2.7, 2.2, 1.8]}}, "log10_rate_per_site_per_second_if_it_were_the_only_reaction": {"r²SCAN+rVV10": [-13.4, -10.6, -8.8], "rev-vdW-DF2": [-13.6, -10.8, -9.0], "optB88-vdW": [-10.6, -8.4, -7.0], "HSE06-D3(BJ)": [-14.4, -11.4, -9.5], "spread": [3.8, 3.0, 2.5]}}]}}, "run_times": ["annealing of the layer with the learned potential PET-MAD and D3(BJ), 2 runs (121 to 126 atoms): 441 to 444 s each on 16 vCPUs (AMD EPYC).", "search for the precursor's poses on the layer with the learned potential PET-MAD and D3(BJ), 2 runs (127 to 132 atoms): 728 to 786 s each on 16 vCPUs (AMD EPYC, Intel Xeon).", "search for the precursor's reaction in the layer with the learned potential PET-MAD and D3(BJ), 4 runs (127 to 132 atoms): 2,293 to 3,385 s each on 16 vCPUs (AMD EPYC, Intel Xeon).", "r²SCAN+rVV10 relaxation of a molecule in the DFT code, with the learned potential PET-MAD choosing the steps, 2 runs (2 to 6 atoms): 24 to 93 s each on 8 vCPUs (AMD EPYC).", "r²SCAN+rVV10 single point of a molecule in the DFT code, with a search for lower electronic states, 2 runs (2 to 6 atoms): 28 to 97 s each on 8 vCPUs (AMD EPYC).", "r²SCAN+rVV10 relaxation, with the learned potential PET-MAD choosing the steps, 18 runs (115 to 132 atoms): 21 to 1,056 s each on 16 vCPUs (AMD EPYC, Intel Xeon).", "anneals by molecular dynamics, and relaxations with a learned potential, and not DFT, 6 runs (127 to 132 atoms): 130 to 278 s each on one shared H100.", "r²SCAN+rVV10 single point, with a search for lower electronic states, 16 runs (115 to 132 atoms): 91 to 652 s each on 16 vCPUs (AMD EPYC, Intel Xeon).", "r²SCAN+rVV10 search for a saddle in the DFT code, with the learned potential PET-MAD choosing the steps, 7 runs (127 to 132 atoms): 193 to 1,019 s each on 16 vCPUs (AMD EPYC, Intel Xeon).", "search for a free molecule's chelates with the learned potential PET-MAD and D3(BJ), 4 runs (12 atoms): 28 to 53 s each on 8 vCPUs (AMD EPYC, Intel Xeon).", "r²SCAN+rVV10 relaxation of a molecule in the DFT code, with the learned potential PET-MAD choosing the steps, 4 runs (12 atoms): 113 to 342 s each on 16 vCPUs (AMD EPYC, Intel Xeon).", "r²SCAN+rVV10 single point of a molecule in the DFT code, with a search for lower electronic states, 4 runs (12 atoms): 35 to 133 s each on 16 vCPUs (AMD EPYC, Intel Xeon).", "rev-vdW-DF2 single point, with a search for lower electronic states, 2 runs (121 to 126 atoms): 62 to 93 s each on 16 vCPUs (Intel Xeon).", "optB88-vdW single point, with a search for lower electronic states, 2 runs (121 to 126 atoms): 41 to 130 s each on 16 vCPUs (AMD EPYC, Intel Xeon).", "HSE06-D3(BJ) single point, with a search for lower electronic states, 2 runs (121 to 126 atoms): 284 to 346 s each on 16 vCPUs (AMD EPYC, Intel Xeon).", "rev-vdW-DF2 single point of a molecule in the DFT code, with a search for lower electronic states, 2 runs (2 to 6 atoms): 21 to 44 s each on 8 vCPUs (AMD EPYC, Intel Xeon).", "optB88-vdW single point of a molecule in the DFT code, with a search for lower electronic states, 2 runs (2 to 6 atoms): 24 to 38 s each on 8 vCPUs (AMD EPYC).", "HSE06-D3(BJ) single point of a molecule in the DFT code, with a search for lower electronic states (6 atoms): 21 s on one H100.", "HSE06-D3(BJ) single point of a molecule in the DFT code, with a search for lower electronic states (2 atoms): 23 s on 8 vCPUs (AMD EPYC).", "rev-vdW-DF2 single point of a molecule in the DFT code, with a search for lower electronic states, 2 runs (12 atoms): 33 to 36 s each on 16 vCPUs (AMD EPYC).", "optB88-vdW single point of a molecule in the DFT code, with a search for lower electronic states, 2 runs (12 atoms): 27 to 96 s each on 16 vCPUs (AMD EPYC, Intel Xeon).", "HSE06-D3(BJ) single point of a molecule in the DFT code, with a search for lower electronic states, 2 runs (12 atoms): 98 to 156 s each on 16 vCPUs (Intel Xeon).", "rev-vdW-DF2 single points on 7 structures in the DFT code, with a search for lower electronic states, 2 runs (127 to 132 atoms): 1,185 to 1,286 s each on 16 vCPUs (Intel Xeon).", "optB88-vdW single points on 7 structures in the DFT code, with a search for lower electronic states, 2 runs (127 to 132 atoms): 583 to 1,323 s each on 16 vCPUs (AMD EPYC, Intel Xeon).", "HSE06-D3(BJ) single points on 7 structures in the DFT code, with a search for lower electronic states, 2 runs (127 to 132 atoms): 6,412 to 6,763 s each on 16 vCPUs (Intel Xeon).", "r²SCAN+rVV10 force constants by finite differences in the DFT code, 2 runs (121 to 127 atoms): 126 to 1,284 s each on 16 vCPUs (AMD EPYC).", "r²SCAN+rVV10 force constants by finite differences in the DFT code (6 atoms): 940 s on 8 vCPUs (Intel Xeon)."]}